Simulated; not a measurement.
{"formula": "Li5USe5", "space_group": "C2/m", "property": "effective masses", "method": {"name": "r²SCAN without spin–orbit coupling or phonons, as the bare bands' conductivity masses, averaged over each edge's carriers at 300 K", "program": "The DFT code and BoltzTraP2 26.3.1"}, "notes": ["A carrier's mass is the harmonic mean over directions.", "The distance to the next band is the least at one k-point, among the states within 0.1 eV of the edge.", "The masses are averaged over magnetic domains.", "The moments are held in their order, which a real crystal may have lost at 300 K. Another order, even of nearly the same energy, can halve or double a heavy mass.", "In reality an actinide's 5f bands are much changed by spin–orbit coupling and by correlation, which are left out, so the figures for any edge that is made of them are only a rough guide.", "The remaining notes are on the crystal's structure and ground state.", "A partly filled 5f shell has several states in r²SCAN, and a calculation can end in one that is up to 0.1 eV per atom above the lowest, with another gap and another ranking of the magnetic orders.", "The ground state's moments on uranium are the spins alone, without the orbital moments that spin–orbit coupling brings. The real moments on uranium, and their order, may be quite different, or they may vanish.", "r²SCAN puts the filled 5f levels of uranium too high and the empty ones too low, so the real gap may be much wider than r²SCAN's.", "With spin–orbit coupling a gap in r²SCAN is usually too narrow, so it needn't be nearer the real one than the gap without.", "r²SCAN can choose the wrong magnetic order, or give one to a crystal that really has none."], "caution": "Some of these results are doubtful; see the notes after them.", "values": {"electron_mass_mₑ": 4.5, "electron_masses_by_direction_mₑ": {"along b": 2.2, "at 17° from [101]": 6.2, "at 11° from [10−1]": 21}, "electron_density_of_states_mass_mₑ": 4.7, "effective_density_of_conduction_states_at_300_K_per_cm3": 2.5e+20, "distance_to_the_next_conduction_band_of_its_spin_eV": 0.0, "hole_mass_mₑ": 2.8, "hole_masses_by_direction_mₑ": {"along b": 2.1, "at 21° from c": 3.0, "at 5° from [101]": 3.9}, "hole_density_of_states_mass_mₑ": 6.6, "effective_density_of_valence_states_at_300_K_per_cm3": 4.3e+20, "distance_to_the_next_valence_band_of_its_spin_eV": 0.0}, "structure": {"cell": {"a": 12.709, "b": 5.507, "c": 7.73, "beta": 109.83}, "sites": [["Li", "2a", 0, 0, 0], ["Li", "4i", 0.3091, 0, 0.633], ["Li", "4i", 0.3089, 0, 0.1812], ["U", "2c", 0, 0, 0.5], ["Se", "2d", 0, 0.5, 0.5], ["Se", "4i", 0.1505, 0, 0.3183], ["Se", "4i", 0.1686, 0, 0.8295]], "relaxed_in": "r²SCAN", "starting_structure": "a calculated one from the Alexandria database"}, "ground_state": {"method": "r²SCAN", "program": "dft", "energy_above_hull_meV_per_atom": 38, "magnetic_order": "antiferromagnetic"}, "notes_on_the_results": {"notes": ["The magnetic cell is twice as large as the crystal's primitive cell. That folds the bands, so the next band can be the same one, brought from another wavevector.", "The interpolation failed our checks on a uniform k-mesh of 120 points, so these masses are from one of 324, with any finer points near the band edges."], "on_the_method": {"known_error": "We have no test on magnets or on bands as narrow as its electrons', whose masses depend strongly on the functional, and whose real carriers often hop as small polarons."}}, "run_times": {"this_property": ["r²SCAN single point with band energies, 14 runs (22 atoms, 96 k-points, spin-polarised): from 21 s (bands at 1 k-point) to 3.6 min (bands at 397 k-points) on 16 vCPUs, summing to 34 min.", "BoltzTraP2, band interpolation and Boltzmann transport (22 atoms, 18 bands, 583 irreducible k-points): 9 s on 4 vCPUs (AMD EPYC).", "BoltzTraP2, band interpolation and Boltzmann transport (22 atoms, 18 bands, 1,694 irreducible k-points): 27 s on 32 vCPUs (AMD EPYC).", "Together these used 9.4 vCPU-hours."]}}